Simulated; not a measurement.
{"formula": "Sr2LaSbO6", "space_group": "Fm-3m", "property": "orbital make-up of the electronic states", "method": {"name": "r²SCAN, with Löwdin's projections of the states", "program": "our DFT code", "known_error": "In our tests on 61 crystals, our DFT code and VASP agreed within 0.05 eV on a centre and 1 point on a share nine times in ten, but another choice of orbitals often changes a share by 10 to 60% of itself, and typically moves a centre by 0.1 eV, or by 0.3 for an early metal's d and 0.7 for a metal's p."}, "notes": ["Our DFT code projects the states on free atoms' orbitals, made orthogonal by Löwdin's method, and our own script averages over energy, so counts and shares are approximate.", "A shell's centre is the mean energy of the middle 80% of its filled states, over all its element's atoms, and its marks are the means around their 10% and 90% points. Its count includes its share of the bonds, so a formally empty shell has one too.", "What a shell has below the lowest energy that is counted, as in the 2s bands of N, O and F, is left out, so its count can be short.", "Energies are from the valence-band top, and states are counted down to −12 eV, or −17 for Sb 5s. A shell may have gaps between its marks, so its centre is a mean and needn't be a level. Weight in a distant band can pull a mark far out, and the centre too.", "The shares of the highest filled and the lowest empty state are means over any states that are degenerate with them. Those within 0.3 eV can differ, since a flatter band nearby can outweigh that state.", "The empty d shell of Sr is projected on for the shares, and not for the counts.", "The d shells of Sr and La are wide enough to take in part of the neighbours' states, so their weight in the filled states can be too high.", "The f shell of La is empty in the free atom, so its count is mixed in from other states, and its weight in the filled states depends much on the projection.", "These states are calculated without spin–orbit coupling, which would split Sb 5p.", "The remaining notes are on the crystal's structure and ground state.", "The gap in r²SCAN is typically 20 to 30% too narrow, by our tests."], "caution": "Some of these results are doubtful; see the notes after them.", "structure": {"cell": {"a": 8.568}, "sites": [["Sr", "8c", 0.25, 0.25, 0.25], ["La", "4a", 0, 0, 0], ["Sb", "4b", 0.5, 0.5, 0.5], ["O", "24e", 0.2699, 0, 0]], "relaxed_in": "r²SCAN", "starting_structure": "a calculated one from the Materials Project"}, "values": {"filled_shells": {"La 5d": {"electrons_per_atom": 1.4, "centre_eV": -2.37, "lower_mark_eV": -4.5, "upper_mark_eV": -1.1}, "La 4f": {"electrons_per_atom": 0.3, "centre_eV": -1.33, "lower_mark_eV": -3.4, "upper_mark_eV": -0.5}, "Sb 5s": {"electrons_per_atom": 0.7, "centre_eV": -6.82, "lower_mark_eV": -10.4, "upper_mark_eV": -6.2}, "Sb 5p": {"electrons_per_atom": 1.0, "centre_eV": -3.77, "lower_mark_eV": -4.2, "upper_mark_eV": -2.9}, "O 2p": {"electrons_per_atom": 5.0, "centre_eV": -1.63, "lower_mark_eV": -3.9, "upper_mark_eV": -0.4}}, "shares_within_0.3_eV_of_the_valence_band_top_percent": {"O 2p": 95, "Sr 4d": 2, "the rest": 3}, "shares_within_0.3_eV_of_the_conduction_band_bottom_percent": {"O 2p": 6, "Sb 5s": 3, "the rest": 90}, "shares_of_the_highest_filled_state_percent": {"O 2p": 99, "the rest": 1}, "shares_of_the_lowest_empty_state_percent": {"O 2p": 4, "Sb 5s": 3, "the rest": 94}}, "ground_state": {"method": "r²SCAN", "program": "our DFT code", "energy_above_hull_meV_per_atom": 104, "magnetic_order": "none"}, "notes_on_the_results": {"notes": ["The rest of the states lies in shells that aren't named, such as most elements' outer s, or in no orbital, as between the atoms. At the conduction-band bottom it is so large that the named shells are a poor description. Most metals' empty p shells aren't projected on, so their neighbours' counts and shares take in part of that weight.", "The remaining notes are on the crystal's structure and ground state.", "The crystal lies 104 meV per atom above another structure of this formula, one from the Materials Project in space group P2_1/c."]}, "run_times": {"this_property": ["Our DFT code, r²SCAN single point with density of states, 2 runs (10 atoms, 5×5×5 k-mesh, 11×11×11 k-mesh for the density of states): 8 s each on 16 vCPUs (Intel Xeon).", "Of these, the runs added for the analysis of the shells (methods run: r²SCAN) used 2.1 vCPU-minutes.", "Of these, the runs added for the analysis of the band edges (methods run: r²SCAN) used 2.1 vCPU-minutes.", "A calculation may also rest on runs that weren't added for it."]}}